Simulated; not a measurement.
{"material": "Al0.67Sc0.33N with Y on 8.33% of the cation sites, as a (0001) film at +2% biaxial strain", "wanted": "its permittivity, stiffness and piezoelectric constants", "series": ["Wurtzites with 4 Y on cation sites, in a cell of 48 formula units, as a film at +2% strain: the host changes", "Al0.67Sc0.33N with 4 X on cation sites, in a cell of 48 formula units, as a film at +2% strain: the element X changes", "Al0.67Sc0.33N with 4 Y on cation sites, in a cell of 48 formula units, as a film: the strain changes", "Al0.67Sc0.33N with n Y on cation sites, in a cell of 48 formula units, as a film at +2% strain: the number n changes"], "method": "Plane-wave PAW DFT in our DFT code, at 0 K, in a neutral periodic cell of 48 formula units, Al28Sc16Y4N48, with a smooth cutoff centred at 570 eV (510 in HSE06). Structures were searched with the learned potential PET-MAD, and relaxed on the forces of r²SCAN+rVV10. The cations are in one fixed quasi-random arrangement. The film is a bulk cell with no surfaces, whose plane is held at this strain from the same composition's stress-free wurtzite phase (positive is tensile). Its height is free. Values in r²SCAN, PBEsol and LDA are each relaxed again in that functional, on its own lattice. Gaps are between the last filled and the first empty level on four k-points that include Γ, after a search for lower electronic states, and HSE06's are on the r²SCAN+rVV10 structures. Optical permittivities and Born charges are by perturbation theory, on k-points that our DFT code refines. The ions' harmonic response, the stiffness and the Berry phases are by finite differences on the k-point (¼, ¼, ¼).", "definitions": "Permittivities are relative and at fixed strain, stiffnesses are at fixed field, and piezoelectric constants are the proper ones. All are those of one domain, with no part from moving walls, hopping defects or a change of phase. Axis 3 is c, from a cation to the anion that it bonds along c, and the tensors are averaged about it. d33f = e33/C33 and e31f = e31 − e33·C13/C33 are a clamped film's, kt² = e33²/(e33² + ε₀·ε33·C33), and the sound speed is the longitudinal one at open circuit. Stiffnesses are the slopes of the stress in the strained state, and C13 is that of σ3. The effective polar frequency is that at which one vibration with all the Born charges' strength would give the ions' part of the permittivity. The shifts are means along axis 3, for a field or a strain along it, and linearity is tested only there. Coordinations are Hoppe's effective ones.", "known_errors": ["Mean errors of r²SCAN+rVV10 against measurements at room temperature, with marks that were set beforehand: undoped wurtzites' stiffness, 5% on 15 values (mark 10%); undoped wurtzites' piezoelectric constants, 17% on 6 values (mark 20%); undoped wurtzites' static permittivity, 8% on 5 values (mark 15%); AlScN's stiffness, 5% on 14 values (mark 10%) and 8% on 6 changes with doping (mark 50%); AlScN's piezoelectric constants e, 10% on 11 values (mark 20%) and 22% on 2 changes with doping (mark 50%); AlScN's piezoelectric constants d, 13% on 7 values (mark 30%); d33 in wurtzite alloys other than AlScN, 57% on 4 values (mark 30%), which misses; their gain in d33, 37% on 6 changes with doping (mark 50%); AlN alloys' coupling, 36% on 7 values (mark 30%) and 65% on 2 changes with doping (mark 50%), which misses; AlN alloys' sound speed, 6% on 5 values (mark 7%) and 20% on 3 changes with doping (mark 50%); AlN alloys' static permittivity, 19% on 8 values (mark 20%); wurtzites' optical permittivity, 12% on 11 values (mark 10%) and 37% on 5 changes with doping (mark 50%), which misses.", "For AlN and its alloys alone, the sizes were off by these amounts: static permittivity −35 to +15% (9 values); constants e −13 to +24% (14 values); constants d −22 to +28% (9 values); coupling −4 to +94% (7 values); stiffness −16 to +14% (19 values); optical permittivity −6 to −3% (3 values).", "Most alloys' measured values are films' or resonators', and laboratories differ by up to about half, so that error may not all be the method's. Strained films, GaN's piezoelectric constants and hosts other than AlN, GaN and ZnO weren't checked against measurements.", "Against denser k-meshes, in three alloys, the semilocal permittivities, stiffnesses and e33 moved by 0.2% at most, and the shears' e by under 2%.", "In 8 polar cells VASP, along our DFT code's patterns of shifts, differed on average by 12.6% in the ions' part of ε33, 1.2% in e33 and 0.3% in C33.", "In 12 nitride alloys, the standard deviation between two or three quasi-random arrangements was 0 to 8% in e33, 1 to 12% in d33f and 0 to 5% in ε33."], "phases": {"wurtzite": {"static_permittivity_33": {"r²SCAN+rVV10": 16.05, "r²SCAN": 15.92, "PBEsol": 17.81, "LDA": 17.76}, "static_permittivity_11": {"r²SCAN+rVV10": 10.36, "r²SCAN": 10.42, "PBEsol": 10.93, "LDA": 10.72}, "optical_permittivity_33": {"r²SCAN+rVV10": 5.5, "r²SCAN": 5.47, "PBEsol": 6.09, "LDA": 6.05}, "optical_permittivity_11": {"r²SCAN+rVV10": 5.25, "r²SCAN": 5.23, "PBEsol": 5.74, "LDA": 5.71}, "e33_C_per_m2": {"r²SCAN+rVV10": 3.32, "r²SCAN": 3.2, "PBEsol": 3.66, "LDA": 3.86}, "e31_C_per_m2": {"r²SCAN+rVV10": -0.75, "r²SCAN": -0.7, "PBEsol": -0.81, "LDA": -0.88}, "e15_C_per_m2": {"r²SCAN+rVV10": -0.14, "r²SCAN": -0.13, "PBEsol": -0.15, "LDA": -0.16}, "d33f_pm_per_V": {"r²SCAN+rVV10": 21.48, "r²SCAN": 20.27, "PBEsol": 28.09, "LDA": 29.03}, "e31f_C_per_m2": {"r²SCAN+rVV10": -3.53, "r²SCAN": -3.26, "PBEsol": -4.46, "LDA": -4.91}, "thickness_coupling_kt2_percent": {"r²SCAN+rVV10": 33.4, "r²SCAN": 31.5, "PBEsol": 39.5, "LDA": 41.6}, "C33_GPa": {"r²SCAN+rVV10": 155, "r²SCAN": 158, "PBEsol": 130, "LDA": 133}, "C11_GPa": {"r²SCAN+rVV10": 266, "r²SCAN": 264, "PBEsol": 256, "LDA": 270}, "C12_GPa": {"r²SCAN+rVV10": 141, "r²SCAN": 135, "PBEsol": 143, "LDA": 155}, "C13_GPa": {"r²SCAN+rVV10": 130, "r²SCAN": 127, "PBEsol": 130, "LDA": 139}, "C44_GPa": {"r²SCAN+rVV10": 111, "r²SCAN": 110, "PBEsol": 108, "LDA": 114}, "sound_speed_along_c_km_per_s": {"r²SCAN+rVV10": 8.08, "r²SCAN": 8.07, "PBEsol": 7.75, "LDA": 7.85}, "gap_eV": {"r²SCAN+rVV10": 3.1, "r²SCAN": 3.18, "PBEsol": 2.52, "LDA": 2.4, "HSE06": 3.92}, "lattice_constants_A": {"r²SCAN+rVV10": [3.393, 4.874], "r²SCAN": [3.395, 4.9], "PBEsol": [3.4, 4.821], "LDA": [3.376, 4.757]}, "what_explains_them_in_r²SCAN+rVV10": {"c_over_a": 1.437, "mean_u": 0.4142, "least_and_most_buckling_of_a_column_A": [0.15, 0.56], "volume_per_cation_site_A3": 24.3, "density_g_per_cm3": 3.563, "by_element": {"Al": {"coordination": 3.9, "bond_A": 1.928, "bader_charge_e": 2.49, "born_charge_11_33_e": [2.68, 2.81], "shift_against_N_pm_per_MV_per_cm": 0.36, "shift_against_N_pm_per_percent_of_strain": 1.54}, "Sc": {"coordination": 4.1, "bond_A": 2.108, "bader_charge_e": 1.88, "born_charge_11_33_e": [2.99, 3.35], "shift_against_N_pm_per_MV_per_cm": 0.59, "shift_against_N_pm_per_percent_of_strain": 2.3}, "Y": {"coordination": 4.3, "bond_A": 2.239, "bader_charge_e": 1.97, "born_charge_11_33_e": [3.17, 3.44], "shift_against_N_pm_per_MV_per_cm": 0.53, "shift_against_N_pm_per_percent_of_strain": 1.81}, "N": {"coordination": 3.7, "bond_A": 1.987, "bader_charge_e": -2.24, "born_charge_11_33_e": [-2.82, -3.04]}}, "mean_stress_in_the_plane_GPa": 4.4, "effective_polar_frequency_11_33_per_cm": [565, 423], "ions'_part_of_the_permittivity_33": {"linear": 10.55, "between fields of ±1 MV/cm": 10.53}, "with_the_ions_clamped": {"e33_C_per_m2": -0.34, "C33_GPa": 327}, "ions'_part_of_e33_C_per_m2": {"linear": 3.66, "between strains of ±0.5%": 3.67}}}}, "changes": {"from": "Al0.67Sc0.33N with Y on 8.33% of the cation sites, as a (0001) film at 0% biaxial strain", "the wurtzite phase's static permittivity along c": {"r²SCAN+rVV10": 2.11, "r²SCAN": 1.98, "PBEsol": 2.74, "LDA": 2.89, "methods_agree_on_the_sign": "yes"}, "the wurtzite phase's e33, in C/m²": {"r²SCAN+rVV10": 0.72, "r²SCAN": 0.69, "PBEsol": 0.86, "LDA": 0.92, "methods_agree_on_the_sign": "yes"}, "the wurtzite phase's d33 with its plane clamped, in pm/V": {"r²SCAN+rVV10": 8.14, "r²SCAN": 7.54, "PBEsol": 11.81, "LDA": 12.3, "methods_agree_on_the_sign": "yes"}, "the wurtzite phase's thickness coupling kt², in %": {"r²SCAN+rVV10": 11.5, "r²SCAN": 11.0, "PBEsol": 14.1, "LDA": 14.4, "methods_agree_on_the_sign": "yes"}, "the wurtzite phase's C33, in GPa": {"r²SCAN+rVV10": -40, "r²SCAN": -39, "PBEsol": -42, "LDA": -43, "methods_agree_on_the_sign": "yes"}}, "r²SCAN+rVV10_structure_of_the_wurtzite_phase": {"cell_A": [[10.179, 0.0, 0.0], [0.0, 11.754, 0.0], [0.0, 0.0, 9.749]], "fractional_positions": {"Al": "0.9987 0.0079 0.0058; 0.1652 0.2386 0.0110; 0.9973 0.1550 0.2542; 0.9939 0.0023 0.5043; 0.1531 0.2432 0.5003; 0.9961 0.1521 0.7553; 0.1591 0.9271 0.2557; 0.9948 0.5021 0.5104; 0.9949 0.6746 0.7564; 0.1594 0.9229 0.7541; 0.3360 0.1682 0.2659; 0.5088 0.4069 0.2691; 0.5122 0.2442 0.5040; 0.3378 0.4941 0.0218; 0.4990 0.7590 0.0032; 0.5095 0.9241 0.2588; 0.5120 0.7579 0.5059; 0.5006 0.9155 0.7495; 0.8376 0.2369 0.0087; 0.6665 0.1600 0.2575; 0.6710 0.9978 0.5082; 0.8338 0.2319 0.5017; 0.6737 0.1560 0.7509; 0.8290 0.9269 0.2590; 0.6719 0.5078 0.5054; 0.8308 0.7548 0.5158; 0.6666 0.6822 0.7510; 0.8376 0.9253 0.7483", "Sc": "0.1648 0.4016 0.2420; 0.0009 0.4921 0.9953; 0.1683 0.7588 0.9836; 0.1610 0.7571 0.5059; 0.3281 0.0019 0.0053; 0.4968 0.2494 0.9931; 0.3349 0.9958 0.4822; 0.3309 0.1575 0.7306; 0.5011 0.4168 0.7252; 0.3407 0.6792 0.2376; 0.3361 0.5027 0.4745; 0.3443 0.6722 0.7450; 0.6667 0.0012 0.9913; 0.8282 0.4028 0.2525; 0.8298 0.7686 0.9835; 0.6637 0.6766 0.2505", "Y": "0.1735 0.4099 0.7457; 0.9935 0.6748 0.2412; 0.8312 0.4017 0.7338; 0.6586 0.5042 0.9889", "N": "0.9953 0.9993 0.2016; 0.1657 0.2240 0.2072; 0.9952 0.1605 0.4464; 0.1489 0.4087 0.4673; 0.9998 0.9966 0.6971; 0.1465 0.2279 0.6914; 0.0018 0.1663 0.9532; 0.1808 0.4046 0.9890; 0.9952 0.4896 0.2063; 0.1744 0.7739 0.2029; 0.9846 0.6641 0.4730; 0.1476 0.9263 0.4484; 0.0004 0.5188 0.7122; 0.1564 0.7594 0.7267; 0.9958 0.6679 0.9595; 0.1519 0.9327 0.9480; 0.3375 0.0051 0.2312; 0.5020 0.2466 0.2168; 0.3347 0.1804 0.4643; 0.5202 0.4082 0.4681; 0.3314 0.9815 0.7011; 0.5187 0.2370 0.6998; 0.3208 0.1691 0.9468; 0.4758 0.4160 0.9410; 0.3492 0.4906 0.2263; 0.5030 0.7735 0.1964; 0.3470 0.6851 0.4603; 0.5205 0.9140 0.4520; 0.3402 0.5094 0.6825; 0.5156 0.7622 0.6977; 0.3462 0.6573 0.9748; 0.4917 0.9106 0.9432; 0.6660 0.0043 0.2080; 0.8327 0.2265 0.2049; 0.6686 0.1591 0.4525; 0.8323 0.4109 0.4787; 0.6657 0.9959 0.7068; 0.8359 0.2138 0.6921; 0.6778 0.1714 0.9450; 0.8369 0.3934 0.9679; 0.6561 0.4960 0.2204; 0.8194 0.7769 0.1969; 0.6720 0.6717 0.4656; 0.8330 0.9188 0.4582; 0.6636 0.5234 0.7084; 0.8337 0.7604 0.7150; 0.6538 0.6890 0.9474; 0.8469 0.9382 0.9398"}}, "run_times": ["one phase's search with PET-MAD, and its r²SCAN+rVV10 relaxations in our DFT code, 2 runs (96 atoms): 153 to 218 s each on 8 vCPUs (AMD EPYC).", "one phase's r²SCAN+rVV10 relaxations in our DFT code as a clamped film, with starts and steps from PET-MAD (96 atoms): 182 s on 8 vCPUs (Intel Xeon).", "r²SCAN+rVV10 relaxations and responses to fields and strains, for 1 phase, in our DFT code (96 atoms): 727 s on 16 vCPUs (AMD EPYC).", "the phases relaxed again in r²SCAN, in our DFT code, with steps from PET-MAD (96 atoms): 147 s on 8 vCPUs (AMD EPYC 9755).", "r²SCAN relaxations and responses to fields and strains, for 1 phase, in our DFT code (96 atoms): 1,059 s on 16 vCPUs (Intel Xeon Platinum 8488C).", "the phases relaxed again in PBEsol, in our DFT code, with steps from PET-MAD (96 atoms): 74 s on 8 vCPUs (AMD EPYC).", "PBEsol relaxations and responses to fields and strains, for 1 phase, in our DFT code (96 atoms): 862 s on 16 vCPUs (AMD EPYC).", "the phases relaxed again in LDA, in our DFT code, with steps from PET-MAD (96 atoms): 101 s on 8 vCPUs (Intel Xeon).", "LDA relaxations and responses to fields and strains, for 1 phase, in our DFT code (96 atoms): 382 s on 16 vCPUs (AMD EPYC 9R45).", "HSE06 single points in our DFT code, with a search for lower electronic states (96 atoms): 237 s on 16 vCPUs (Intel Xeon)."]}